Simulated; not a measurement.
{"material": "amorphous Ti₈₅Bi₈Si₇ oxide", "nominal_atomic_percent": {"Bi": 2.7, "O": 66.22, "Si": 2.36, "Ti": 28.72}, "how_its_cells_were_made": "The learned potential PET-MAD-S 1.6 cooled 6 melts of about 100 atoms (starting temperature 3000 to 3200 K) at 66 to 69 K/ps, with its pressure corrected to DFT's, to 45% of their starting temperature, and then to 300 K in a few ps. VASP, in r²SCAN+rVV10 without spin, then relaxed each glass's atoms and volume at 0 K. Springs kept the hot anions from pairing. So fast a quench leaves more disorder than a real glass has, and the composition may really crystallise or unmix.", "cell": "Number 3 of 6. One cell's values scatter about the glass's.", "atoms_in_the_cell": {"Bi": 2, "O": 65, "Si": 2, "Ti": 29}, "structure": {"method": "A learned potential's quench, last relaxed in r²SCAN+rVV10 by our DFT code.", "cubic_cell_side_angstrom": 10.48, "positions_angstrom": {"Bi": [[9.65, 0.53, 3.31], [4.19, 9.18, 10.37]], "O": [[1.56, 4.09, 6.44], [7.07, 0.18, 3.58], [1.14, 10.33, 2.92], [10.27, 9.98, 7.77], [6.44, 2.68, 8.29], [8.69, 6.38, 4.19], [2.92, 1.06, 5.0], [3.81, 3.73, 5.47], [4.25, 2.04, 7.19], [6.31, 6.92, 5.87], [0.61, 1.96, 5.49], [7.24, 4.6, 7.04], [8.87, 0.64, 5.69], [3.14, 7.31, 1.64], [6.69, 4.85, 4.39], [1.79, 9.4, 6.21], [9.81, 5.43, 6.24], [1.44, 2.49, 3.14], [0.58, 2.97, 10.47], [2.97, 4.88, 0.63], [7.46, 9.47, 6.83], [5.19, 5.72, 2.19], [0.31, 7.47, 8.1], [8.98, 1.02, 1.34], [2.31, 8.72, 9.02], [0.62, 8.6, 0.78], [4.89, 4.93, 7.74], [3.97, 8.39, 6.81], [2.82, 4.85, 3.0], [0.09, 4.54, 1.78], [9.11, 8.85, 9.68], [2.99, 9.99, 1.42], [5.88, 7.75, 8.55], [8.11, 6.89, 7.59], [8.97, 1.55, 8.59], [3.88, 6.36, 4.72], [3.21, 9.0, 3.83], [6.49, 2.19, 5.62], [9.68, 8.15, 5.75], [7.22, 7.59, 1.09], [0.73, 0.5, 10.02], [5.59, 10.41, 8.65], [5.11, 5.92, 10.06], [0.76, 5.0, 4.28], [1.53, 1.77, 7.81], [4.44, 1.35, 2.92], [1.64, 6.61, 6.01], [3.44, 0.62, 9.55], [5.9, 8.05, 3.49], [8.85, 9.05, 2.48], [5.99, 10.02, 1.29], [2.64, 2.12, 1.08], [7.83, 4.91, 1.89], [6.84, 2.74, 2.76], [5.57, 1.98, 0.32], [3.5, 3.14, 9.26], [9.3, 3.04, 6.83], [2.31, 5.83, 8.49], [8.97, 3.52, 4.04], [7.43, 5.28, 9.68], [8.46, 3.17, 10.3], [9.96, 4.69, 8.82], [0.78, 7.58, 3.31], [9.57, 6.43, 0.37], [5.32, 10.17, 5.75]], "Si": [[7.62, 4.03, 3.28], [3.58, 5.77, 1.86]], "Ti": [[0.58, 9.21, 9.46], [8.21, 3.38, 8.37], [6.38, 6.02, 8.33], [10.32, 3.67, 5.32], [5.4, 3.35, 6.55], [10.07, 1.22, 6.97], [2.53, 5.14, 5.0], [3.68, 4.96, 9.27], [9.07, 8.51, 7.36], [2.53, 2.35, 6.28], [1.98, 8.63, 2.41], [9.67, 1.67, 10.34], [5.95, 1.36, 2.02], [6.62, 5.9, 0.82], [1.67, 3.66, 1.8], [5.57, 6.44, 4.25], [7.0, 0.48, 5.41], [10.41, 6.75, 4.65], [0.58, 5.65, 7.72], [2.22, 8.03, 7.21], [2.64, 1.06, 2.62], [9.28, 8.1, 0.82], [5.73, 9.13, 7.37], [6.95, 9.03, 2.46], [5.04, 1.7, 9.11], [7.93, 5.98, 5.88], [9.57, 4.65, 0.29], [3.44, 9.79, 5.36], [2.1, 1.84, 9.66]]}}, "density": {"method": "The volume that VASP's r²SCAN+rVV10 gave after the learned potential's quench.", "known_error": "It was 4% from the measured density (root mean square) in 45 oxide glasses and dense films.", "g_per_cm3": 4.19}, "thermal_conductivity": {"method": "Calculated by the harmonic theory of Allen and Feldman, in r²SCAN+rVV10 without spin, by our plane-wave PAW DFT code. That relaxed the cell's atoms again at its volume, to 0.003 eV/Å, and found its force constants by perturbation theory, at 500 eV and Γ. They were interpolated to 4×4×4 wavevectors, with the long-ranged forces of the Born charges. A mode's diffusivity sums its couplings to the others by the heat flux, and we gave that sum's delta function a Gaussian's standard deviation of 1.3 meV, which is four spacings of the lower half of the modes. The modes have Bose–Einstein statistics, and the structure is frozen at every temperature. Anharmonicity, the long free paths of sound waves, any electrons' heat and a film's interfaces are left out.", "known_error": "It usually reads low, and it failed its check on films. For about 55 bulk oxide glasses at room temperature, it gave a median 0.8 of the measured value, and 0.65 to 1.1 for eight in ten. About a quarter of those were measured as diffusivities, which we multiplied by our own heat capacities. For 19 oxide and nitride films the median was 0.8 too, but that range was 0.5 to 1.6, and it predicted the changes between one laboratory's films no better than assuming none. In–Zn and In–Ga–Zn oxides read 0.45 to 0.75, and no oxide of Hf or Zr could be checked. Other temperatures are nearly unchecked, and the cold values can be much lower still, as Si₃N₄'s was at 100 K.", "at_300_k_w_per_m_k": 1.09, "along_x_y_and_z_at_300_k_w_per_m_k": [1.12, 1.14, 1.01], "by_temperature_w_per_m_k": {"100 K": 0.476, "150 K": 0.706, "200 K": 0.875, "250 K": 0.999, "300 K": 1.09, "400 K": 1.2, "500 K": 1.27, "600 K": 1.31}}, "dielectric_response": {"method": "Perturbation theory in r²SCAN+rVV10 by our DFT code, on a shifted 2×2×2 mesh, with the ions' part from the harmonic modes at Γ. One soft mode can dominate that part in a cell.", "known_error": "These weren't themselves checked against measurements. In 356 oxide cells both constants were a median 2% above those of a method in VASP, whose static constant erred by about 25% against measured oxides. That one was 1.6 to 1.8 times too high for five of nine films with much La or Zr, and only 0.4 to 0.6 of the four highest measured constants, those of Nb₂O₅, SrTa₂O₆, LaLuO₃ and a bismuth borate.", "electronic_dielectric_constant": 5.33, "static_dielectric_constant": 26.9, "mean_born_charges_e": {"Bi": 4.8, "O": -2.62, "Si": 4.35, "Ti": 5.23}}, "run_times": ["r²SCAN+rVV10 relaxation, perturbation theory with a field and Allen–Feldman sums in our DFT code (98 atoms): 541 s on 16 vCPUs (AMD EPYC)."]}